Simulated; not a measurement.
{"formula": "Nb4O5", "space_group": "P4_2/nmc", "property": "surface energy and band edges", "of": {"face": "(0 0 1)", "termination": "2 Nb, with 5 O at 0.98 Å beneath it as cut"}, "method": {"name": "r²SCAN on a slab", "program": "dft", "known_error": "Magnets with a gap are untested, and on ten faces of other crystals ionisation energies were on average 0.8 eV too low in r²SCAN and 0.4 eV off in HSE06, and up to 1.7 and 1.1 too low."}, "notes": ["The slab was started in the crystal's magnetic order, and no other was tried at the face.", "The band edges given are the crystal's own.", "The surface stress is rough: in our test on one face of a metal, it went from 0.8 to 1.9 N/m with the mesh and the thickness.", "The cut breaks 18.1 Nb–Nb (3.08 Å) and 18.1 Nb–O (2.09 Å) bonds per nm², for the two new faces together.", "The slab's atoms weren't shaken in DFT, so any distortion that orders the orbitals at the face may have been missed. In our tests with a U on six faces whose ions have a choice of orbitals, shaking lowered two surface energies, by 12 and 23%.", "The slab is bare and stoichiometric. A learned potential (PET-OMat) chose its cut and starting positions, from which r²SCAN relaxed it, with its middle held. A reconstruction may have been missed.", "The remaining notes are on the crystal's structure and ground state.", "r²SCAN can choose the wrong magnetic order, or give one to a crystal that really has none."], "caution": "Some of these results are doubtful; see the notes after them.", "structure": {"origin_choice": 2, "cell": {"a": 6.657, "c": 4.818}, "sites": [["Nb", "8g", 0.25, 0.046, 0.0456], ["O", "2a", 0.75, 0.25, 0.75], ["O", "8f", 0.5365, 0.4635, 0.25]], "relaxed_in": "r²SCAN", "starting_structure": "a measured one from the Crystallography Open Database", "slab": {"atoms": 180, "thickness_A": 24.1, "surface_cell": {"a": 9.41, "b": 9.42, "gamma": 90.0}}}, "values": {"surface_energy_J_per_m2": 2.16, "ionisation_energy_eV": 4.11, "electron_affinity_eV": 3.81, "work_function_eV": 3.99, "gap_at_face_eV": 0.0, "tensile_surface_stress_averaged_over_directions_N_per_m": 1.3, "outer_atoms_move_out_from_slab_middle_A": {"Nb": -0.29}}, "ground_state": {"method": "r²SCAN", "program": "dft", "energy_above_hull_meV_per_atom": 14, "magnetic_order": "antiferromagnetic"}, "notes_on_the_results": {"notes": ["The slab has next to no gap. That may be because its faces have states of their own, but also because its d or f electrons have filled other orbitals than in the crystal, so all its values are doubtful.", "A calculation of the band edges in HSE06 failed.", "The remaining notes are on the crystal's structure and ground state.", "In r²SCAN, a gap as narrow as this crystal's is often half the real one, or less."]}, "run_times": {"this_property": ["The learned potential PET-OMat, first guess at the structure, which DFT may not use (36 atoms): 8 s on 4 vCPUs (Intel Xeon).", "The learned potential PET-OMat, screening and relaxations of candidate slabs, 5 runs: from 7 s (at most 96 atoms) to 8.9 min (at most 200 atoms, 10 faces) on 16 vCPUs, summing to 14 min.", "r²SCAN relaxation in a fixed cell, 4 runs (spin-polarised, cell with vacuum): from 17 min (108 atoms, 9 k-points, 6 steps) to 54 min (144 atoms, 4 k-points, 8 steps) on 16 vCPUs (AMD EPYC), summing to 2.2 h.", "r²SCAN relaxation in a fixed cell, 3 runs (9 k-points, spin-polarised, cell with vacuum): from 23 min (180 atoms, 3 steps) to 2.3 h (144 atoms, 18 steps) on 32 vCPUs (AMD EPYC), summing to 3.5 h.", "r²SCAN single point, 6 runs (spin-polarised): from 2.1 min (36 atoms, 600 k-points) to 75 min (216 atoms, 25 k-points, cell with vacuum) on 32 vCPUs, summing to 3.3 h.", "r²SCAN single point, 5 runs (spin-polarised): from 13 s (36 atoms, 63 k-points) to 21 min (108 atoms, 18 k-points, cell with vacuum) on 16 vCPUs, summing to 36 min.", "r²SCAN single point, with its SCF unconverged (216 atoms, 25 k-points, spin-polarised, cell with vacuum): 3.8 h on 32 vCPUs (Intel Xeon).", "r²SCAN single point, with its SCF unconverged (72 atoms, 18 k-points, spin-polarised, cell with vacuum): 21 min on 16 vCPUs (AMD EPYC).", "r²SCAN single point, out of memory (216 atoms, 25 k-points, spin-polarised, cell with vacuum): 7 s on 32 vCPUs (Intel Xeon).", "r²SCAN single point with band energies, with its SCF unconverged (216 atoms, 25 k-points, bands at 14 k-points, spin-polarised, cell with vacuum): 6.3 h on 32 vCPUs (Intel Xeon).", "r²SCAN single point with band energies, out of memory (216 atoms, 25 k-points, bands at 14 k-points, spin-polarised, cell with vacuum): 36 s on 32 vCPUs (Intel Xeon).", "r²SCAN single point with band energies, 2 runs (bands at 14 k-points, spin-polarised, cell with vacuum): 46 min (180 atoms, 9 k-points) and 3.5 h (216 atoms, 25 k-points) on 32 vCPUs (Intel Xeon).", "r²SCAN single point with band energies, 3 runs (spin-polarised): from 12 s (36 atoms, 45 k-points, bands at 1 k-point) to 38 min (108 atoms, 18 k-points, bands at 22 k-points, cell with vacuum) on 16 vCPUs (AMD EPYC), summing to 38 min.", "HSE06 single point with band energies, 2 runs (36 atoms, 45 k-points, spin-polarised): 8.1 min (bands at 3 k-points) and 11 min (bands at 7 k-points) on 32 vCPUs (AMD EPYC).", "PBEsol+U single point (36 atoms, 12 k-points, spin-polarised): 21 s on 4 vCPUs (AMD EPYC).", "HSE06 single point (36 atoms, 45 k-points, spin-polarised): 13 min on 16 vCPUs (AMD EPYC).", "HSE06 single point, unfinished (72 atoms, 8 k-points, spin-polarised, cell with vacuum): 5.0 h on 32 vCPUs (AMD EPYC).", "HSE06 single point, with its SCF unconverged, 2 runs (108 atoms, 4 k-points, spin-polarised, cell with vacuum): 36 to 64 min each on 32 vCPUs (Intel Xeon).", "Together these used 967 vCPU-hours.", "These runs were for 3 cuts of its faces together."]}}